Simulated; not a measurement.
{"material": "LuAl", "space_group": "Pbcm (57)", "method": "Plane-wave PAW DFT in our DFT code, on a perfect, fully ordered crystal, which may really be disordered, or stable only at another pressure or temperature. The main method, r²SCAN, relaxed it at 0 K within its space group, and searched its primitive cell for a lower electronic or magnetic state. Its Fermi surface is in r²SCAN, PBEsol, LAK (the meta-GGA of Lebeda, Aschebrock and Kümmel), HSE06 and r²SCAN with spin–orbit coupling, all from that structure and any moments, with no further search. Spin–orbit coupling is left out unless it's named. The interpolated bands were cut into sheets at a row of energies, for a thermal mean at 295 K, and Chambers's formula was summed over the electrons' semiclassical orbits on them, without magnetic breakdown. Except in any section on phonons, the scattering isn't calculated. Every state is assumed to have either the same mean free path λ or the same relaxation time, whose size then cancels from the weak-field Hall coefficient. In r²SCAN, PBEsol, LAK, HSE06 and r²SCAN with spin–orbit coupling the sheets are the program's coarser ones, since the run with the usual ones failed. The Hall tensors for assumed scattering in r²SCAN, PBEsol, LAK, HSE06 and r²SCAN with spin–orbit coupling, at 295 K, and any bands' parts of them, come instead from further runs, in which our own code summed the weak-field limit of Chambers's formula over the sheets' triangles, with no orbits. Those sheets were cut at the usual accuracy. In r²SCAN that sum took a denser row of energies, since its terms change sharply with energy.", "definitions": "The Hall tensor R is that of E = (R B) × J, and is negative for electrons. Its mean is a third of its trace. The Hall density is 1/|eR|, from that mean, and counts the carriers only for a single round pocket. ρλ is the resistivity times an equal path, and its mean is that of the mean conductivity. The Hall mobility is the size of the mean R over the mean resistivity, so in an anisotropic metal it mixes directions. It's left out where the anisotropy is extreme, or puts it above the mobility for every choice of axes. The ballistic conductance is per area of the named plane. x lies along a, y in the plane of a and b, and z at right angles to both.", "tests": "Our tests, as shares of a Hall tensor's largest component (or of 0.5e-10 m³/C, if that is more), for assumed scattering: in the main method, finer meshes and sheets moved about 4,000 metals' tensors at 0 K by a median 0.3%, about one in 100 by over 10%, and the worst by 56%. Our own sum over the triangles stands in for the orbits where the usual sheets failed, where ρλ differs over tenfold between directions, or where the tensors at 0 and 295 K lie very far apart. In PBEsol, VASP with BoltzTraP2 repeated 131 cells of up to 8 atoms within a median 2.5% for equal paths and 5% for equal times, though a tenth were over about 20% off, and the worst 73%. The finer settings moved the mean transverse magnetoresistance at 100 T nm by a median 0.3% of itself and up to 20%, where it's over 0.001%. HSE06's k-mesh is twice as coarse as the others', and neither it nor the phonons' meshes were tested.", "lab_check": "Our Hall coefficients missed their lab check, which was fixed beforehand for equal paths. In 15 nonmagnetic compounds at room temperature, two of them silicides and none an aluminide, the main method's differed from the measured ones by a median 59%, with one sign wrong, and 5 of 14 elements' signs were wrong too. For equal times the compounds' differed by 57%, with no sign wrong. With the phonons' own scattering they differed by 39%, with no sign wrong, in the 14 that gave a value. Most of the measurements are of films or were read off figures, and three doubtful ones were left out. Other studies of three of our worst misses, which we looked for only afterwards, differ from those used by up to tenfold and lie nearer to ours, so these figures may overstate our errors up to twofold.", "series": ["The Al–Lu system: Hall coefficients"], "doubts": ["Some of these results are doubtful; see the notes after them."], "with_the_phonons'_scattering": "Its phonons weren't calculated, so its stability is unchecked too.", "Hall_coefficient_at_295_K_for_assumed_scattering_1e-10_m3_C": {"r²SCAN": {"equal_mean_free_paths": {"field along a": -0.979, "field along b": -2.13, "field along c": 0.652, "mean": -0.819}, "equal_relaxation_times": {"field along a": 2.44, "field along b": -1.2, "field along c": 0.516, "mean": 0.586}}, "PBEsol": {"equal_mean_free_paths": {"field along a": -2.32, "field along b": -0.591, "field along c": 1.41, "mean": -0.499}, "equal_relaxation_times": {"field along a": 0.41, "field along b": -1.55, "field along c": 0.726, "mean": -0.138}}, "LAK": {"equal_mean_free_paths": {"field along a": -0.311, "field along b": -2.66, "field along c": 0.259, "mean": -0.905}, "equal_relaxation_times": {"field along a": 3.45, "field along b": -0.539, "field along c": 0.777, "mean": 1.23}}, "HSE06": {"equal_mean_free_paths": {"field along a": 0.333, "field along b": -1.61, "field along c": 1.3, "mean": 0.007}, "equal_relaxation_times": {"field along a": 2.93, "field along b": -0.672, "field along c": 0.454, "mean": 0.903}}, "r²SCAN with spin–orbit coupling": {"equal_mean_free_paths": {"field along a": -1.22, "field along b": -2.03, "field along c": 0.824, "mean": -0.809}, "equal_relaxation_times": {"field along a": 3.2, "field along b": -0.342, "field along c": 1.65, "mean": 1.5}}}, "its_mean_for_equal_paths": {"sign": "It's within 0.05e-10 m³/C of zero in at least one method, so its sign is unsure.", "range_across_methods_1e-10_m3_C": 0.912, "as_percent_of_their_mean_size": 150.0, "equal_times_give_the_opposite_sign_in": ["r²SCAN", "LAK", "r²SCAN with spin–orbit coupling"]}, "from_that_mean": {"PBEsol": {"sign": "as of electrons", "Hall_density_1e22_per_cm3": 12.5, "Hall_density_per_atom": 2.72, "Hall_mobility_for_each_nm_of_path_cm2_V_s": 0.238}}, "by_band_in_r²SCAN_for_equal_paths": {"about": "The bands near the Fermi level, upwards in energy, but for those with next to no part. Two that a screw axis sticks together on a face of the zone count as one.", "bands": [{"percent_of_the_conductivity": 9.1, "part_of_the_mean_Hall_coefficient_1e-10_m3_C": 2.11}, {"percent_of_the_conductivity": 37.3, "part_of_the_mean_Hall_coefficient_1e-10_m3_C": 7.05}, {"percent_of_the_conductivity": 53.7, "part_of_the_mean_Hall_coefficient_1e-10_m3_C": -9.98}]}, "magnetoresistance": {"about": "The rise of the resistivity in a field, in % and to no finer than 0.001, for equal paths. It depends only on the field times the path. A mean is over fields and currents along x, y and z. These values have no lab check.", "transverse_mean": {"r²SCAN": {"100 T nm": 4.5, "1000 T nm": 97.0}, "PBEsol": {"100 T nm": 4.8, "1000 T nm": 96.0}, "LAK": {"100 T nm": 4.2, "1000 T nm": 95.0}, "HSE06": {"100 T nm": 4.0, "1000 T nm": 93.0}, "r²SCAN with spin–orbit coupling": {"100 T nm": 4.7, "1000 T nm": 100.0}}, "longitudinal_mean": {"r²SCAN": {"100 T nm": 1.8, "1000 T nm": 20.0}, "PBEsol": {"100 T nm": 2.1, "1000 T nm": 24.0}, "LAK": {"100 T nm": 1.7, "1000 T nm": 20.0}, "HSE06": {"100 T nm": 1.5, "1000 T nm": 19.0}, "r²SCAN with spin–orbit coupling": {"100 T nm": 1.4, "1000 T nm": 17.0}}, "in_r²SCAN_at_100_T_nm": {"field along x": {"current along x": 2.0, "current along y": 6.5, "current along z": 5.5}, "field along y": {"current along x": 5.0, "current along y": 2.2, "current along z": 4.2}, "field along z": {"current along x": 2.4, "current along y": 3.2, "current along z": 1.2}}}, "Fermi_surface": {"r²SCAN": {"rho_lambda_1e-16_ohm_m2": {"along a": 30.5, "along b": 27.9, "along c": 15.6, "mean": 22.6}, "mean_speed_1e5_m_s": 3.07, "ballistic_conductance_1e15_S_m2": {"(001)": 0.424, "(100)": 0.261, "(010)": 0.286, "(110)": 0.28, "(101)": 0.36, "(011)": 0.395, "(111)": 0.351}}, "PBEsol": {"rho_lambda_1e-16_ohm_m2": {"along a": 27.6, "along b": 26.9, "along c": 14.3, "mean": 20.9}, "mean_speed_1e5_m_s": 2.78, "ballistic_conductance_1e15_S_m2": {"(001)": 0.46, "(100)": 0.288, "(010)": 0.303, "(110)": 0.304, "(101)": 0.392, "(011)": 0.429, "(111)": 0.381}}, "LAK": {"rho_lambda_1e-16_ohm_m2": {"along a": 31.9, "along b": 29.1, "along c": 16.2, "mean": 23.6}, "mean_speed_1e5_m_s": 3.23, "ballistic_conductance_1e15_S_m2": {"(001)": 0.407, "(100)": 0.249, "(010)": 0.276, "(110)": 0.268, "(101)": 0.346, "(011)": 0.38, "(111)": 0.337}}, "HSE06": {"rho_lambda_1e-16_ohm_m2": {"along a": 34.2, "along b": 29.4, "along c": 16.7, "mean": 24.4}, "mean_speed_1e5_m_s": 3.65, "ballistic_conductance_1e15_S_m2": {"(001)": 0.396, "(100)": 0.236, "(010)": 0.273, "(110)": 0.256, "(101)": 0.333, "(011)": 0.369, "(111)": 0.324}}, "r²SCAN with spin–orbit coupling": {"rho_lambda_1e-16_ohm_m2": {"along a": 30.5, "along b": 30.8, "along c": 16.9, "mean": 24.1}, "mean_speed_1e5_m_s": 2.94, "ballistic_conductance_1e15_S_m2": {"(001)": 0.391, "(100)": 0.255, "(010)": 0.262, "(110)": 0.27, "(101)": 0.338, "(011)": 0.366, "(111)": 0.33}}}, "at_0_K": {"Hall_coefficient_1e-10_m3_C": {"r²SCAN": {"equal_mean_free_paths": {"field along a": 0.875, "field along b": -2.04, "field along c": -0.268, "mean": -0.476}, "equal_relaxation_times": {"field along a": 2.9, "field along b": -0.89, "field along c": -1.19, "mean": 0.273}}}, "largest_change_of_a_component_with_finer_meshes_and_sheets_in_r²SCAN": {"equal_mean_free_paths": {"1e-10_m3_C": 0.014, "percent_of_the_largest_component": 0.7}, "equal_relaxation_times": {"1e-10_m3_C": 0.014, "percent_of_the_largest_component": 0.5}}}, "copper_calculated_likewise": {"Hall_coefficient_at_295_K_1e-10_m3_C": {"with_the_phonons'_scattering": {"r²SCAN": -0.399, "PBEsol": -0.389, "RPBE": -0.477}, "equal_mean_free_paths": {"r²SCAN": -0.357, "PBEsol": -0.358, "LAK": -0.35, "HSE06": -0.375}, "equal_relaxation_times": {"r²SCAN": -0.452, "PBEsol": -0.453, "LAK": -0.444, "HSE06": -0.472}}, "transverse_magnetoresistance_at_100_T_nm_percent": {"r²SCAN": 0.027, "PBEsol": 0.027, "LAK": 0.027, "HSE06": 0.028}}, "structure_in_r²SCAN": {"conventional_cell": {"lengths_A": [5.7127, 11.1233, 5.4831], "angles_deg": [90.0, 90.0, 90.0]}, "primitive_vectors_A": [[5.7127, 0.0, 0.0], [0.0, 11.1233, 0.0], [0.0, 0.0, 5.4831]], "fractional_sites": [["Lu", 0.1033, 0.1691, 0.25], ["Lu", 0.8967, 0.8309, 0.75], ["Lu", 0.8967, 0.6691, 0.25], ["Lu", 0.1033, 0.3309, 0.75], ["Lu", 0.3406, 0.4822, 0.25], ["Lu", 0.6594, 0.5178, 0.75], ["Lu", 0.6594, 0.9822, 0.25], ["Lu", 0.3406, 0.0178, 0.75], ["Al", 0.5694, 0.25, 0.0], ["Al", 0.4306, 0.75, 0.5], ["Al", 0.4306, 0.75, 0.0], ["Al", 0.5694, 0.25, 0.5], ["Al", 0.1569, 0.9039, 0.25], ["Al", 0.8431, 0.0961, 0.75], ["Al", 0.8431, 0.4039, 0.25], ["Al", 0.1569, 0.5961, 0.75]]}, "notes_on_the_results": {"doubts": ["In HSE06 the program warned of a possible lower state, with a gap or unpaired spins, though true metals can get that warning too. None was searched for.", "The mean Hall coefficient's sign depends on the scattering: r²SCAN's for equal paths is the opposite of that for equal times, and so may be wrong.", "In r²SCAN its bands' parts of the mean Hall coefficient for equal paths nearly cancel, so unequal scattering could change even its sign.", "In PBEsol, LAK, HSE06 and r²SCAN with spin–orbit coupling the Hall tensor's terms change sharply with energy, which our row of energies may not resolve, so at 295 K it may be 10% off or more."]}, "run_times": ["r²SCAN relaxation of the crystal, with a search for lower electronic states, in our DFT code (16 atoms): 582 s on 32 vCPUs (AMD EPYC 9755).", "r²SCAN Fermi sheets at 295 K, with their orbits in a magnetic field, in our DFT code, in which at least one calculation stopped for want of memory: 257 s on 16 vCPUs (AMD EPYC).", "r²SCAN Fermi sheets at 295 K, with their orbits in a magnetic field, in our DFT code (16 atoms): 132 s on 16 vCPUs (Intel Xeon).", "r²SCAN Fermi sheets at 0 K, with their orbits in a magnetic field, in our DFT code, 2 runs (16 atoms): 117 to 170 s each on 16 vCPUs (AMD EPYC, Intel Xeon).", "PBEsol Fermi sheets at 295 K, with their orbits in a magnetic field, in our DFT code, in which at least one calculation stopped for want of memory: 286 s on 16 vCPUs (AMD EPYC).", "PBEsol Fermi sheets at 295 K, with their orbits in a magnetic field, in our DFT code (16 atoms): 130 s on 16 vCPUs (AMD EPYC).", "LAK Fermi sheets at 295 K, with their orbits in a magnetic field, in our DFT code, in which at least one calculation stopped for want of memory: 724 s on 16 vCPUs (Intel Xeon).", "LAK Fermi sheets at 295 K, with their orbits in a magnetic field, in our DFT code (16 atoms): 257 s on 16 vCPUs (Intel Xeon).", "HSE06 Fermi sheets at 295 K, with their orbits in a magnetic field, in our DFT code, in which at least one calculation stopped for want of memory: 431 s on 16 vCPUs (Intel Xeon).", "HSE06 Fermi sheets at 295 K, with their orbits in a magnetic field, in our DFT code (16 atoms): 114 s on 16 vCPUs (Intel Xeon).", "r²SCAN with spin–orbit coupling Fermi sheets at 295 K, with their orbits in a magnetic field, in our DFT code, in which at least one calculation stopped for want of memory: 1,506 s on 16 vCPUs (Intel Xeon).", "r²SCAN with spin–orbit coupling Fermi sheets at 295 K, with their orbits in a magnetic field, in our DFT code (16 atoms): 274 s on 16 vCPUs (Intel Xeon).", "r²SCAN Fermi sheets at 295 K, for the sum over their triangles, in our DFT code, 2 runs (16 atoms): 874 to 2,440 s each on 16 vCPUs (Intel Xeon).", "PBEsol Fermi sheets at 295 K, for the sum over their triangles, in our DFT code (16 atoms): 520 s on 16 vCPUs (AMD EPYC).", "LAK Fermi sheets at 295 K, for the sum over their triangles, in our DFT code (16 atoms): 543 s on 16 vCPUs (AMD EPYC).", "HSE06 Fermi sheets at 295 K, for the sum over their triangles, in our DFT code (16 atoms): 1,194 s on 16 vCPUs (Intel Xeon).", "r²SCAN with spin–orbit coupling Fermi sheets at 295 K, for the sum over their triangles, in our DFT code (16 atoms): 1,145 s on 16 vCPUs (AMD EPYC)."]}